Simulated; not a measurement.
{"formula": "BaAg2GeTe3S", "space_group": "P1", "property": "infrared spectrum", "method": {"name": "r²SCAN+rVV10, from the harmonic vibrations at Γ and the Born charges, with the response to a field in r²SCAN", "program": "dft", "known_error": "In our tests of r²SCAN on 200 measured infrared and Raman lines of 41 crystals, half of the frequencies were within 1.6% and nine in ten within 7%, soft ones worst, but no intensity was compared with a measurement."}, "notes": ["By symmetry, the optical modes are 21A, seen in both Raman and infrared spectra.", "Only a few kinds of bond are examined in naming a mode's motion, so it may also stretch others.", "The lines are at their harmonic, transverse frequencies. Stability away from Γ wasn't calculated. Intensities are areas, averaged over directions and for a mole of the formula as it's written. A relative one has the largest as 100. Only the main shares of the kinetic energy are given.", "The values leave out spin–orbit coupling.", "The remaining notes are on the crystal's structure and ground state.", "r²SCAN+rVV10 puts Cu's and Ag's filled d levels too high, so such a compound's gap is typically 0.6 to 1.1 eV too narrow, and can close."], "caution": "Some of these results are doubtful; see the notes after them.", "structure": {"cell": {"a": 6.524, "b": 7.013, "c": 6.829, "alpha": 114.2, "beta": 114.47, "gamma": 98.97}, "sites": [["Ag", "1a", 0, 0, 0], ["Ag", "1a", 0.2542, 0.241, 0.8432], ["Ba", "1a", 0.2477, 0.6668, 0.5414], ["Ge", "1a", 0.6744, 0.2162, 0.5119], ["Te", "1a", 0.6694, 0.2011, 0.1248], ["Te", "1a", 0.7518, 0.8579, 0.4951], ["Te", "1a", 1.0478, 0.5688, 0.9251], ["S", "1a", 0.3159, 0.2054, 0.4721]], "relaxed_in": "r²SCAN+rVV10", "starting_structure": "a calculated one from the Open Quantum Materials Database"}, "values": {"infrared_active_lines": 21, "strongest_line_cm-1": null}, "ground_state": {"method": "r²SCAN+rVV10", "program": "dft", "energy_above_hull_meV_per_atom": 49, "magnetic_order": "none"}, "notes_on_the_results": {"notes": ["In r²SCAN+rVV10 the least direct gap is only 0.23 eV, under our limit of 0.3 eV, below which the response to a field may not be converged. So the spectrum's numbers are only as calculated, and none but the number of lines counts as a value.", "The Born charges, as means over directions and each element's atoms, are 1.10 for Ag, 2.83 for Ba, 2.61 for Ge, −1.78 for Te and −2.32 for S. A line's dipole needn't follow from the mean Born charges, since their principal values run from 0.64 to 1.67 for Ag, from −2.24 to −1.20 for Te and from −3.32 to −1.64 for S.", "The highest longitudinal wave lies at 380 cm⁻¹.", "The remaining notes are on the crystal's structure and ground state.", "The crystal's relaxation moved far from the starting structure."]}, "run_times": {"this_property": ["r²SCAN+rVV10 finite-difference Γ-point phonons with their ground state (8 atoms, 180 k-points): 9.3 min on 16 vCPUs (Intel Xeon).", "r²SCAN DFPT permittivity and Born charges with their ground state (8 atoms, 180 k-points, further k-points of its own for the field's response): 3.3 min on 16 vCPUs (AMD EPYC).", "Together these used 3.4 vCPU-hours."]}}